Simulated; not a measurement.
{"formula": "CaLa2Bi9", "space_group": "P4/mmm", "property": "orbital make-up of the electronic states", "method": {"name": "r²SCAN+rVV10, with Löwdin's projections of the states", "program": "our DFT code", "known_error": "In our tests on 61 crystals, our DFT code and VASP agreed within 0.05 eV on a centre and 1 point on a share nine times in ten, but another choice of orbitals often changes a share by 10 to 60% of itself, and typically moves a centre by 0.1 eV, or by 0.3 for an early metal's d and 0.7 for a metal's p."}, "notes": ["Our DFT code projects the states on free atoms' orbitals, made orthogonal by Löwdin's method, and our own script averages over energy, so counts and shares are approximate.", "A shell's centre is the mean energy of the middle 80% of its filled states, over all its element's atoms, and its marks are the means around their 10% and 90% points. Its count includes its share of the bonds, so a formally empty shell has one too.", "Energies are from the Fermi level, and states are counted down to −12 eV, or −17 for La 5d, Bi 6s and Bi 6p. A shell may have gaps between its marks, so its centre is a mean and needn't be a level. Weight in a distant band can pull a mark far out, and the centre too.", "Densities of states are of both spins, and are converged to about 5%, except beside narrow peaks and in dips. Those at the Fermi level are averaged over about 0.1 eV, so beside a steep edge they take in its tail.", "The rest of the states lies in shells that aren't named, such as most elements' outer s, or in no orbital, as between the atoms. Most metals' empty p shells aren't projected on, so their neighbours' counts and shares take in part of that weight.", "The empty d shell of Ca is projected on for the shares, and not for the counts.", "The d shells of Ca and La are wide enough to take in part of the neighbours' states, so their weight in the filled states and at the Fermi level can be too high.", "The f shell of La is empty in the free atom, so its count is mixed in from other states, and its weight in the filled states and at the Fermi level depends much on the projection.", "These states are calculated without spin–orbit coupling, which would split Bi 6p."], "caution": "The crystal's structure or ground state is in some doubt; see the notes after the results.", "structure": {"cell": {"a": 4.94, "c": 15.048}, "sites": [["Ca", "1a", 0, 0, 0], ["La", "2g", 0, 0, 0.3354], ["Bi", "1c", 0.5, 0.5, 0], ["Bi", "2e", 0, 0.5, 0.5], ["Bi", "2h", 0.5, 0.5, 0.3323], ["Bi", "4i", 0, 0.5, 0.1638]], "relaxed_in": "r²SCAN+rVV10", "starting_structure": "a calculated one from the Alexandria database"}, "values": {"filled_shells": {"La 5d": {"electrons_per_atom": 2.1, "centre_eV": null, "lower_mark_eV": null, "upper_mark_eV": -0.5}, "La 4f": {"electrons_per_atom": 0.2, "centre_eV": -1.13, "lower_mark_eV": -4.2, "upper_mark_eV": -0.2}, "Bi 6s": {"electrons_per_atom": 1.8, "centre_eV": -10.94, "lower_mark_eV": -12.4, "upper_mark_eV": -6.5}, "Bi 6p": {"electrons_per_atom": 3.3, "centre_eV": -2.75, "lower_mark_eV": -5.7, "upper_mark_eV": -0.7}}, "states_at_the_fermi_level_per_eV_per_atom": 0.53, "mean_states_per_eV_per_atom_in_ranges_from_the_fermi_level": {"−1.5 to 0 eV": 0.59, "−0.3 to 0 eV": 0.46, "0 to 0.3 eV": 0.55, "0 to 1.5 eV": 0.52}, "shares_at_the_fermi_level_percent": {"Bi 6p": 68, "La 5d": 14, "La 4f": 6, "Bi 6s": 5, "Ca 3d": 3, "the rest": 4}, "states_at_the_fermi_level_per_eV_per_atom_of_its_element": {"Ca 3d": 0.22, "La 5d": 0.45, "La 4f": 0.19, "Bi 6s": 0.034, "Bi 6p": 0.48}}, "ground_state": {"method": "r²SCAN+rVV10", "program": "our DFT code", "energy_above_hull_meV_per_atom": 35, "magnetic_order": "none"}, "notes_on_the_results": {"notes": ["Part of La 5d lies far down, among the s bands, which pull its lower mark down to −9.7 eV, and can pull its centre too, which comes out at −2.88 eV, so neither is given as a value.", "Within 1.5 eV of the Fermi level the density of states, per eV and atom and averaged over about 0.1 eV, is highest (0.93) at the upper end of that range. Within 1.5 eV of the Fermi level it is lowest (0.44) at +0.55 eV.", "The remaining notes are on the crystal's structure and ground state.", "Spin–orbit coupling takes the ground state's density of states at the Fermi level from 0.53 to 0.69 per eV per atom. So large a change may come from a sharp peak, and is then unreliable."]}, "run_times": {"this_property": ["Our DFT code, r²SCAN+rVV10 single point with density of states, 2 runs (12 atoms, 147 k-points, 845-point k-mesh for the density of states): 26 to 33 s each on 16 vCPUs (AMD EPYC).", "Of these, the runs added for the analysis of the shells (methods run: r²SCAN+rVV10) used 6.9 vCPU-minutes.", "Of these, the runs added for the analysis of the Fermi level (methods run: r²SCAN+rVV10) used 8.8 vCPU-minutes.", "A calculation may also rest on runs that weren't added for it."]}}